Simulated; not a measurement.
{"property": "capture of carriers at a defect's level", "host": "β-Si₃N₄", "formula": "Si3N4", "space_group": "P6_3/m", "defect": "Au on a site of Si", "symbol": "Au_Si", "level": "(-1/-2)", "method": "Every value is calculated by DFT, and not measured, in our plane-wave PAW DFT code. Each is under its method's name: the screened hybrid HSE06; DD-r²SCAN, which is r²SCAN with a share of 1/ε∞ = 0.248 of unscreened exact exchange; the middle-range hybrid HISS; or plain r²SCAN, whose gap is too narrow. The cell has 168 sites, on r²SCAN's lattice, with one mean-value k-point and smooth cutoffs centred on 480 eV (HSE06 and HISS) and 510 eV (DD-r²SCAN and r²SCAN). Each charge's start came from a search of many sites, shapes and spins in r²SCAN and HSE06. HSE06 relaxed those starts. To find two states that a downhill path joins, one charge's structure is then given the other charge and relaxed. Each method relaxed both states at those spins, and followed each along the line through the minima, with closed shells kept unpolarised. Lower electronic states were searched for at both minima's structures, and not at the other points. The points take a looser SCF tolerance than the default, which moved a test's energy by under 0.2 meV. Where the carrier leaves its orbital on the defect, the difference of the two curves is extended as a straight line. Levels have Kumagai and Oba's correction (Phys. Rev. B 89, 195205), and count from that method's own band edges. The ions beyond the cell are added, as a second vibration that a point charge displaces, to the relaxation energies, Huang–Rhys factors, light, barriers and cross-sections. Cross-sections follow Alkauskas, Yan and Van de Walle (Phys. Rev. B 90, 075202), on each method's anharmonic curves. All take HSE06's electron–phonon coupling with the bands within 26 meV of the edge, uncorrected for the cell's charge, and a point charge's Sommerfeld factor at HSE06's harmonic mean mass. That analysis is by our own code. There is no spin–orbit coupling, dispersion term, vibrational entropy or narrowing of the gap by vibrations.", "lab_check": {"result": "This kind missed most of the marks that were set before it was compared with measurements. Only its levels passed. The figures are HSE06's, mostly for Si, Ge and GaN, and no gate oxide or silicon nitride was checked.", "levels": "Passed in HSE06 and DD-r²SCAN, and missed in the other two. 55 of 57 were found, and missed by 0.13 eV on average (10% of the gap), and by up to 0.67. DD-r²SCAN's missed by 0.13, HISS's by 0.18 and r²SCAN's by 0.28. Differences within a host missed by 0.14 eV, which is 90% of their mean size, though those over 0.2 eV had the right sign in 93% of pairs. The only three in oxides (Ga₂O₃ and ZnO) were all about 0.4 eV too shallow (34 to 71% of their depth). HSE06's gaps of GaN and AlN are 8% too narrow, and the other hybrids' 5 to 16% too wide. Oxides' gaps may be further off.", "relaxation_energies": "Missed. 20 were too large by 0.17 eV on average (53% of the measured mean), as an offset and not a factor, and the other hybrids' were larger still. In GaN about 0.07 eV of that comes from how the measured ones are defined. Changes within a host were good to 28%, and those over 0.1 eV had the right sign in 96% of pairs. Ten phonon energies were 37% too low, largely as they leave out the ions beyond the cell.", "light": "Missed. All 16 energies were too low, by 0.45 eV on average (17%; DD-r²SCAN's missed by 12% and HISS's by 11%) and by up to 1.3 in ZnO, though changes over 0.2 eV within a host all had the right sign. Ten widths in GaN were within 11% on average, but their order was unreliable.", "cross_sections": "Missed badly. 30 of 44 got a value. The 16 that release under three times their relaxation energy were off by a median factor of 10, and by up to 10⁵. The other 14 were off by a median factor of about 6,000, and by up to 10¹⁰ or more, nearly all too low, as were all 7 at attractive centres.", "barriers": "Missed. The cross-sections' own had a value for only 11, which missed by 0.02 eV on average, or as much as their size. Of the 16 classical barriers on the curves, 8 were under 0.1 eV, and the rest were 0.12 to 2.3 eV. So a high barrier or a small cross-section here doesn't show that the real capture is slow."}, "known_error": "A random sample, of 69 levels of 25 defects, was repeated in HSE06 in a cell about twice as large, at one k-point. In gaps over 2 eV the levels moved by 0.3% of the gap on average, the relaxation energies by 1.5% of their mean and the barriers by 5% of theirs. In narrower gaps those were 1.3%, 7% and 27%, the last mostly in a few cases. Cross-sections typically moved under twofold, but at worst by over 10⁵ (in Ge). By the later, fuller set of those repeats, about one in nine distances between the minima, and one in seven Huang–Rhys factors, moved by 10% or more. Searching 26 crossings in all coordinates changed their barriers by about 20% of their mean, and lowered 5 by over 0.1 eV. In a small cell, VASP's HSE06 repeated 172 sums of the two relaxation energies to 0.3% of their mean in the wider gaps, and to 0.5% in the narrower. In one more it ended in another electronic state, and was 55% higher. A barrier that rests on an extended curve is rough. Searching 47 defects again, with three times the random moves, found a state that was over 0.1 eV lower at 5 of their 154 stable charges (3%), all in oxides.", "definitions": "Q is the mass-weighted distance along the straight line from the higher charge's minimum (x = 0) to the lower's (x = 1). A charge's relaxation energy is its energy at the other's structure above its own minimum. Its phonon energy is from the cell's curvature along Q about that minimum, and its Huang–Rhys factor counts the phonons in its relaxation. A barrier on the curves is the least classical energy at which the two states meet, with the carrier at its band's edge. Tunnelling or a crossing off the line can make a real activation energy far lower, and a repulsive centre's field adds to it. Marcus's is (released − λ)²/4λ, for the mean relaxation energy λ, where the two are within twofold. A capture is inverted if it releases more than the final charge's relaxation energy. Light's energies are vertical ones, between the level and that band's edge. They're given where they lie in the gap and both charges keep the carrier on the defect, and don't show that it glows. A width is at half height, for a Gaussian. It takes one vibration along the line for all those in the cell, and so is narrower than they would give wherever soft and stiff ones both take part. A cross-section is for direct capture by many phonons alone, into one final structure, and is the coefficient over √(3kT/m), with the density-of-states mass. It leaves out capture through excited or hydrogen-like states, other vibrations, Auger capture and light, so a real one can be far larger. The carrier is taken to be in its band, though many oxides trap holes by themselves. A host's atom between the sites, with an empty site beside it, has sometimes just swung aside by about 1 Å, with its bonds whole. A small v is a vacancy.", "notes_with_values_in_HSE06_unless_they_name_another_method": ["Some of these results are doubtful; see the notes after them."], "band_gap_eV": {"HSE06": 5.77, "DD-r²SCAN": 6.95, "HISS": 6.62, "r²SCAN": 4.99}, "level_above_valence_band_eV": {"HSE06": 2.14, "DD-r²SCAN": 2.53, "HISS": 2.45, "r²SCAN": 1.68}, "distance_between_the_minima_u½Å": {"HSE06": 2.3, "DD-r²SCAN": 3.26, "HISS": 3.02, "r²SCAN": 2.16}, "longest_move_of_an_atom_Å": {"HSE06": 0.2, "DD-r²SCAN": 0.21, "HISS": 0.2, "r²SCAN": 0.16}, "part_of_each_relaxation_energy_from_ions_beyond_the_cell_eV": 0.21, "states": [{"charge": -1, "net_spin_μB": 0, "structure_in_HSE06": "One Au lies on a 4-fold site of Si, with 4 N at 1.98 to 2.17 Å.", "relaxation_energy_eV": {"HSE06": 0.65, "DD-r²SCAN": 0.69, "HISS": 0.71, "r²SCAN": 0.58}, "phonon_energy_meV": {"HSE06": 28, "DD-r²SCAN": 21, "HISS": 23, "r²SCAN": 26}, "Huang_Rhys_factor": {"HSE06": 18.0, "DD-r²SCAN": 25.0, "HISS": 24.0, "r²SCAN": 16.0}}, {"charge": -2, "net_spin_μB": 1, "structure_in_HSE06": "One Au lies on a 4-fold site of Si, with 4 N at 2.04 to 2.14 Å.", "relaxation_energy_eV": {"HSE06": 0.66, "DD-r²SCAN": 0.7, "HISS": 0.74, "r²SCAN": 0.61}, "phonon_energy_meV": {"HSE06": 26, "DD-r²SCAN": 20, "HISS": 22, "r²SCAN": 27}, "Huang_Rhys_factor": {"HSE06": 19.0, "DD-r²SCAN": 26.0, "HISS": 26.0, "r²SCAN": 16.0}}], "electron_capture": {"reaction": "Au_Si(-1) + e⁻ → Au_Si(-2)", "centre": "repulsive", "energy_released_eV": {"HSE06": 3.62, "DD-r²SCAN": 4.43, "HISS": 4.17, "r²SCAN": 3.31}, "barrier_rests_on_an_extended_curve_in": "r²SCAN", "barrier_on_the_curves_eV": {"HSE06": "over 2.5", "DD-r²SCAN": "over 2.5", "HISS": "over 2.5", "r²SCAN": "over 2.5"}, "Marcus's_barrier_eV": {"HSE06": "over 2.5", "DD-r²SCAN": "over 2.5", "HISS": "over 2.5", "r²SCAN": "over 2.5"}, "emitted_light_eV": {"HSE06": 2.97, "DD-r²SCAN": 3.73, "HISS": 3.44, "r²SCAN": 2.7}, "its_width_at_0_K_eV": {"HSE06": 0.46, "DD-r²SCAN": 0.45, "HISS": 0.46, "r²SCAN": 0.46}, "absorbed_light_that_frees_the_carrier_eV": {"HSE06": 4.28, "DD-r²SCAN": 5.11, "HISS": 4.88, "r²SCAN": 3.89}, "doubts_on_the_cross_section": "In HSE06 the capture releases over three times its relaxation energy, where one vibration gives far too little, and other routes usually take over.", "direct_multiphonon_cross_section_at_300_K_cm²": {"HSE06": "under 1e-24", "DD-r²SCAN": "under 1e-24", "HISS": "under 1e-24", "r²SCAN": "under 1e-24"}, "in_HSE06": {"coupling_eV_per_u½Å": 0.0053, "coupling_taken_at": "Au_Si(-1)", "Sommerfeld_factor_at_300_K": 0.0019}}, "hole_capture": {"reaction": "Au_Si(-2) + h⁺ → Au_Si(-1)", "centre": "attractive", "energy_released_eV": {"HSE06": 2.14, "DD-r²SCAN": 2.53, "HISS": 2.45, "r²SCAN": 1.68}, "barrier_rests_on_an_extended_curve_in": "HSE06, DD-r²SCAN, HISS and r²SCAN", "Marcus's_barrier_eV": {"HSE06": 0.84, "DD-r²SCAN": 1.21, "HISS": 1.03, "r²SCAN": 0.49}, "emitted_light_eV": {"HSE06": 1.49, "DD-r²SCAN": 1.84, "HISS": 1.74, "r²SCAN": 1.1}, "its_width_at_0_K_eV": {"HSE06": 0.46, "DD-r²SCAN": 0.44, "HISS": 0.45, "r²SCAN": 0.45}, "absorbed_light_that_frees_the_carrier_eV": {"HSE06": 2.8, "DD-r²SCAN": 3.22, "HISS": 3.19, "r²SCAN": 2.29}, "doubts_on_the_cross_section": "In HSE06 the capture releases over three times its relaxation energy, where one vibration gives far too little, and other routes usually take over. An attractive centre often captures much faster through its hydrogen-like states.", "direct_multiphonon_cross_section_at_300_K_cm²": {"HSE06": 7e-20, "DD-r²SCAN": 3.8e-22, "HISS": 1.6e-21, "r²SCAN": 8.3e-18}, "its_range_among_the_hybrids_in_decades": 2.3, "in_HSE06": {"coupling_eV_per_u½Å": 0.0083, "coupling_taken_at": "Au_Si(-1)", "Sommerfeld_factor_at_300_K": 41.0, "coefficient_at_300_K_cm³_per_s": 8.1e-13, "cross_section_cm²": {"150 K": 4.8e-20, "450 K": 1.5e-19}, "its_activation_energy_near_300_K_eV": 0.03}}, "agreement_between_methods": {"the_level_lies": {"in the gap's lower half": "HSE06, DD-r²SCAN, HISS and r²SCAN"}, "the_lower_barrier_on_the_curves_is": {"the hole's": "HSE06, DD-r²SCAN, HISS and r²SCAN"}, "the_electron's_capture_is": {"inverted": "HSE06, DD-r²SCAN, HISS and r²SCAN"}, "the_hole's_capture_is": {"inverted": "HSE06, DD-r²SCAN, HISS and r²SCAN"}, "range_of_λ_among_the_hybrids_as_percent_of_its_mean": 10}, "atoms_in_HSE06": {"orbital_that_takes_the_carrier": "By Löwdin's projections at x = 0.5 and one k-point, which can make like atoms differ, it has 36% on Au1 (mostly d), 24% on N3 (mostly p), 13% on N1 (mostly p) and 9% on N2 (mostly p), and 1% on the half of the atoms that is furthest from the defect.", "bonds_and_near_distances_that_change_most_Å_from_-1_to_-2": ["N3–Au1 2.004 → 2.087", "N2–Au1 1.990 → 2.073", "N1–Au1 1.978 → 2.044", "Si2–N1 1.711 → 1.652", "Si3–N3 1.710 → 1.668", "Si1–N2 1.680 → 1.641"], "columns": "atom | place at x = 0, in Å from the defect's middle | move to x = 1, in Å | moments at x = 0 and 1, in μB | Bader charges likewise", "nearest_atoms": ["Au1 | 0.00 0.00 0.00 | -0.03 -0.06 0.12 | 0.00 0.48 | 0.82 0.62", "N1 | 1.90 -0.48 0.27 | 0.04 -0.10 -0.04 | 0.00 0.07 | -1.96 -2.13", "N2 | -1.13 -0.40 -1.59 | 0.01 0.02 -0.03 | 0.00 0.05 | -2.02 -2.15", "N3 | 0.29 1.98 0.16 | -0.04 0.03 0.04 | 0.00 0.22 | -1.86 -2.02", "N4 | -0.90 -0.57 1.89 | -0.13 0.13 0.08 | 0.00 0.02 | -2.18 -2.20", "Si1 | -0.03 0.07 -2.76 | 0.01 -0.01 0.02 | 0.00 0.00 | 3.19 3.19", "Si2 | 2.48 -1.04 -1.24 | 0.01 -0.02 -0.01 | 0.00 0.01 | 3.18 3.19", "Si3 | -1.18 2.85 0.20 | 0.00 0.00 0.00 | 0.00 0.02 | 3.19 3.19"]}, "curves_in_HSE06": {"columns": "x | Q in u½Å | the cell's energy in eV above its own minimum, of Au_Si(-1) | of Au_Si(-2). Brackets mark a point that the curve leaves out, as one charge's electrons are changing their state there or before it, and a dash one that wasn't obtained.", "points": ["-2.20 | -5.06 | 2.607 | 4.954", "-1.63 | -3.76 | 1.408 | 3.306", "-1.09 | -2.51 | 0.610 | 2.045", "-0.55 | -1.25 | 0.148 | 1.098", "0.00 | 0.00 | 0.000 | 0.452", "0.25 | 0.58 | 0.030 | 0.252", "0.50 | 1.15 | 0.117 | 0.111", "0.75 | 1.73 | 0.258 | 0.028", "1.00 | 2.30 | 0.449 | 0.000", "1.56 | 3.59 | 1.038 | 0.139", "2.16 | 4.98 | (1.870) | 0.607", "2.76 | 6.34 | – | 1.412", "3.36 | 7.73 | – | 2.609"]}, "host_crystal": {"primitive_cell_Å": ["0.0000 0.0000 -2.9061", "3.8027 -6.5865 0.0000", "-7.6055 0.0000 0.0000"], "supercell_matrix": [[0, 2, 1], [0, 1, -1], [-4, -1, 0]], "nearest_image_Å": 13.2, "means_over_directions_in_r²SCAN": {"optical_permittivity": 4.02, "static_permittivity": 7.75, "mean_longitudinal_optical_phonon_meV": 130}, "masses_of_one_band_and_valley_in_HSE06": {"electron": {"density_of_states": 0.71, "harmonic_mean": 0.47}, "hole": {"density_of_states": 1.0, "harmonic_mean": 0.96}}}, "notes_on_the_results": {"notes_with_values_in_HSE06_unless_they_name_another_method": ["This Au_Si(-1) lies 0.25 eV above the lowest that was found at that charge, and so is metastable. The level between the two charges' lowest states is at 2.39 eV from the valence band's edge.", "At its own structure Au_Si(-1) has a lower electronic state than the one whose values are given: by 0.04 eV in DD-r²SCAN (net spin 0 μB).", "At the other charge's structure Au_Si(-1) has a lower electronic state than the one whose values are given: by 0.17 eV in HSE06 (net spin 2 μB), 0.35 eV in DD-r²SCAN (net spin 2 μB), 0.31 eV in HISS (net spin 2 μB) and 0.12 eV in r²SCAN (net spin 0 μB)."]}, "run_times": ["HSE06 relaxation and search for lower electronic states in our DFT code, 4 runs (168 atoms): 24 to 52 s each on one H100.", "HSE06 in our DFT code: both charges' relaxations, the points of both curves, and the searches for lower electronic states (168 atoms): 163 s on one H100.", "HSE06 relaxation of the perfect supercell, and band edges in the primitive cell, in our DFT code (168 atoms): 27 s on one H200.", "HSE06 electron–phonon couplings with the band edges in our DFT code (168 atoms): 51 s on one H100.", "DD-r²SCAN in our DFT code: both charges' relaxations, the points of both curves, and the searches for lower electronic states (168 atoms): 373 s on one H100.", "DD-r²SCAN relaxation of the perfect supercell, and band edges in the primitive cell, in our DFT code (168 atoms): 17 s on one H200.", "HISS in our DFT code: both charges' relaxations, the points of both curves, and the searches for lower electronic states (168 atoms): 409 s on one H100.", "HISS relaxation of the perfect supercell, and band edges in the primitive cell, in our DFT code (168 atoms): 37 s on one H200.", "r²SCAN in our DFT code: both charges' relaxations, the points of both curves, and the searches for lower electronic states (168 atoms): 818 s on 32 vCPUs (Intel Xeon).", "r²SCAN relaxation of the perfect supercell, and band edges in the primitive cell, in our DFT code (168 atoms): 12 s on 32 vCPUs (AMD EPYC)."]}